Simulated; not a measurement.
{"material": "amorphous SiO₂/largely crystalline HfO₂ with an oxide layer of 75% In and 25% La", "family": "dipole layers between amorphous silica and largely crystalline hafnia", "design": {"dopant": "La", "codopant": "In", "share": 75}, "added_cations_1e14_per_cm2": {"In": 5.44, "La": 1.81}, "method": "Learned potentials made this structure. NEP89 quenched the two films, and PET-MAD relaxed them, and then, with every mass set to 25 u, melted the middle of the stack at 5000 K, held it at 3200 K for 4.5 ps, cooled it to 1400 K in 9 ps and then to 100 K, and relaxed it. r²SCAN at 500 eV (PAW, Γ point, dipole correction) then relaxed it for up to 12 steps, towards 0.12 eV/Å. Atoms tagged 0 stayed where the potentials put them, and those tagged 2 moved as one body. The undoped stacks' and crystalline oxides' values were calculated beforehand in the DFT code, with the same PAW files. A threshold shift is the vacuum step of a blank, which is the same stack with a layer of HfO₂, less this stack's.", "check_against_measurements": "This method missed its check: for six elements, differences between mean shifts were 0.32 V off, where 0.25 was allowed and predicting no change gives 0.44. That supports a large change's direction, and not its size. The other quantities are unchecked. No measured shift was compared for In.", "limits": "There is no silicon channel, gate metal or fixed charge, and the layer was put at the interface by hand. The potentials have no explicit long-range electrostatics. PET-MAD's energies favour large dipoles more than r²SCAN's do, so it probably exaggerates differences between layers. The slab's free faces can set its gap. The melt's height is fixed by an assumed volume for each oxide, which the added thickness mostly repeats.", "note": "This is one small glass. Its step scatters from glass to glass by 0.6 to 1.2 V, depending on the layer, so only the mean of many is a prediction. A state's shares are as the DFT code divides it among the atoms, and another division would give other shares.", "zero_of_the_shifts": "The blank only adds HfO₂ to HfO₂, which should shift nothing, yet its vacuum step lies 0.26 ± 0.05 V from that of the stack with no layer, for an unknown cause. So the zero of these shifts is unsure by about that much, and those from the blank were mostly more negative than the measured ones. This layer's mean shift is negative from the blank and positive from the stack with no layer, so the calculation doesn't show which way it moves a threshold.", "threshold_shift_of_all_cells_V": {"mean": -0.252, "standard_error": 0.069, "cells": 127, "mean_from_the_stack_with_no_layer": 0.016}, "r2SCAN": {"vacuum_step_hafnia_less_silica_eV": -0.305, "slab_gap_eV": 3.317, "highest_filled_state_shares": {"Si": 0.0, "O": 0.95, "Hf": 0.03, "In": 0.02, "La": 0.0}, "lowest_empty_state_shares": {"Si": 0.02, "O": 0.57, "Hf": 0.04, "In": 0.35, "La": 0.03}, "threshold_shift_V": -1.235, "largest_force_left_eV_per_angstrom": 0.076, "dopants": {"In": {"effective_coordination_number": 5.37, "oxygen_bond_angstrom": 2.156, "share_of_its_oxygens_on_Si": 0.24, "share_of_its_oxygens_on_Hf": 0.8}, "La": {"effective_coordination_number": 5.47, "oxygen_bond_angstrom": 2.455, "share_of_its_oxygens_on_Si": 0.38, "share_of_its_oxygens_on_Hf": 0.62}}, "Si_O_Si_bridges": 42, "oxygens_on_one_Si": 12, "O_O_bonds": 0}, "structure_from_the_learned_potentials": {"cell_angstrom": [10.5, 10.5, 29.0], "elements": "Si O Si O O O O Si Si Si O Si Si O O O O O Si O O O Si Si O O Si O O Si Si O Si O O O O O Si O O Si O O O O O Si Si O O O O Si Si O O O O O O Si Si O O O O Si O Si O O O Hf Hf O Hf Hf O Hf Hf O O O O O O O O O Hf Hf Hf O O O O O O O Hf Hf Hf Hf O O O O Hf O O O Hf O O Hf O O O O O Hf O O O O O Hf O O O O Hf O Hf Hf Hf Hf O O O O O Hf In O O O La In In O In O In O O La In O O O O O", "tags": "11111001000011011001110101010110000100111000010100101100000111001011101122211121121121111122211112121112121211111212221211212212111211111211122111111111111111111111", "positions_angstrom": [[5.127, 7.327, 11.009], [10.398, 7.995, 10.678], [1.771, 4.23, 10.522], [4.471, 2.364, 12.766], [7.113, 0.356, 9.65], [4.228, 0.771, 5.988], [3.615, 0.023, 8.343], [10.275, 6.495, 10.129], [8.544, 1.323, 6.104], [1.654, 8.799, 6.609], [7.317, 7.693, 6.086], [6.32, 3.353, 6.141], [7.41, 5.667, 9.776], [7.528, 4.048, 9.547], [10.498, 6.438, 8.53], [6.315, 6.225, 10.851], [8.798, 6.02, 10.483], [3.289, 8.769, 6.44], [4.272, 9.977, 6.958], [4.543, 7.301, 12.526], [2.174, 0.533, 12.759], [2.237, 7.713, 13.913], [1.027, 1.058, 5.82], [6.138, 3.314, 9.129], [3.034, 5.487, 8.006], [5.678, 2.48, 10.434], [7.544, 6.204, 6.728], [5.502, 8.793, 10.486], [8.376, 9.32, 7.969], [5.859, 1.946, 11.976], [7.459, 5.001, 14.882], [3.107, 3.1, 7.115], [0.102, 6.146, 6.95], [7.594, 2.522, 5.556], [7.888, 10.376, 5.689], [5.85, 0.299, 11.951], [9.104, 5.886, 6.421], [1.35, 9.315, 8.15], [1.445, 1.418, 11.571], [9.63, 10.403, 10.057], [0.757, 5.436, 10.938], [2.081, 4.222, 7.65], [1.308, 1.248, 7.425], [0.946, 4.78, 6.642], [2.177, 1.953, 5.042], [1.788, 3.042, 11.608], [8.712, 1.345, 7.749], [6.607, 9.877, 10.851], [7.343, 9.203, 6.689], [6.665, 4.953, 6.148], [7.164, 2.278, 12.853], [1.139, 9.95, 5.562], [7.121, 9.623, 15.215], [3.946, 5.484, 9.313], [8.544, 0.18, 8.873], [5.803, 9.532, 7.08], [6.145, 2.661, 7.619], [0.892, 7.412, 6.3], [7.179, 6.339, 8.307], [10.472, 1.637, 12.264], [1.387, 3.707, 9.037], [9.488, 9.223, 11.246], [2.012, 0.276, 8.537], [4.918, 3.121, 5.304], [3.291, 4.708, 10.565], [10.025, 1.533, 5.46], [1.752, 0.825, 10.072], [3.586, 6.839, 13.78], [5.213, 4.62, 8.906], [3.613, 2.255, 5.815], [4.068, 6.982, 9.831], [7.874, 8.973, 11.3], [2.163, 9.66, 22.109], [9.169, 7.989, 23.24], [0.43, 5.552, 21.631], [9.042, 7.046, 17.842], [9.158, 2.652, 21.012], [9.254, 2.626, 17.015], [9.179, 4.563, 22.137], [4.026, 5.706, 17.663], [5.68, 7.965, 19.552], [7.42, 6.744, 23.368], [1.996, 1.979, 19.031], [7.473, 1.128, 20.848], [5.667, 1.597, 22.814], [2.106, 9.804, 18.267], [9.248, 9.753, 18.121], [7.407, 8.963, 19.867], [9.228, 1.873, 18.949], [4.158, 4.125, 16.279], [3.91, 0.261, 22.647], [7.411, 0.261, 22.658], [5.667, 7.997, 23.233], [3.949, 8.916, 19.951], [3.928, 3.657, 20.591], [0.548, 6.95, 16.164], [3.843, 1.71, 17.229], [3.922, 9.183, 23.95], [3.68, 9.732, 15.465], [9.17, 1.593, 22.83], [2.129, 8.316, 15.804], [4.356, 3.805, 14.279], [2.124, 2.773, 17.023], [3.93, 5.556, 21.63], [3.952, 6.279, 19.635], [2.169, 1.597, 22.812], [7.358, 6.336, 19.686], [2.158, 7.09, 21.433], [7.433, 5.601, 17.764], [3.898, 1.137, 20.826], [0.319, 3.929, 16.215], [0.491, 1.512, 17.064], [2.181, 2.674, 20.999], [5.68, 4.57, 22.127], [5.702, 7.093, 17.657], [0.409, 0.259, 22.657], [5.66, 7.089, 21.427], [3.919, 6.742, 23.37], [3.182, 5.266, 13.626], [0.415, 9.179, 23.958], [0.427, 8.982, 19.918], [0.453, 0.405, 18.862], [7.409, 9.182, 23.958], [2.716, 7.336, 17.596], [2.179, 4.567, 22.128], [0.42, 6.738, 23.376], [7.433, 3.661, 20.591], [7.435, 5.553, 21.629], [0.41, 3.668, 20.609], [2.447, 2.569, 14.881], [5.624, 9.72, 18.068], [5.668, 9.662, 22.098], [5.639, 2.699, 17.162], [0.534, 6.369, 19.538], [0.333, 5.597, 17.621], [9.178, 8.041, 19.586], [5.68, 2.658, 21.01], [2.166, 7.992, 23.238], [7.43, 3.916, 16.174], [9.361, 1.782, 14.919], [0.37, 1.079, 20.818], [9.172, 7.086, 21.432], [9.163, 9.656, 22.112], [2.208, 8.01, 19.512], [3.907, 0.364, 18.851], [6.043, 4.814, 14.126], [7.542, 6.391, 15.776], [8.791, 4.83, 14.012], [0.157, 3.711, 13.798], [7.304, 1.188, 14.665], [0.206, 0.357, 13.924], [9.868, 9.42, 12.78], [5.456, 8.754, 16.148], [5.376, 1.978, 15.153], [3.627, 0.896, 14.282], [5.736, 4.518, 18.168], [0.641, 9.606, 15.477], [9.098, 8.439, 15.947], [7.424, 0.383, 18.808], [2.186, 4.66, 17.886], [7.433, 1.537, 16.937], [4.229, 7.075, 15.318], [5.75, 1.863, 19.029], [9.136, 4.47, 18.045]]}, "structure_after_r2SCAN": {"cell_angstrom": [10.5, 10.5, 29.0], "elements": "Si O Si O O O O Si Si Si O Si Si O O O O O Si O O O Si Si O O Si O O Si Si O Si O O O O O Si O O Si O O O O O Si Si O O O O Si Si O O O O O O Si Si O O O O Si O Si O O O Hf Hf O Hf Hf O Hf Hf O O O O O O O O O Hf Hf Hf O O O O O O O Hf Hf Hf Hf O O O O Hf O O O Hf O O Hf O O O O O Hf O O O O O Hf O O O O Hf O Hf Hf Hf Hf O O O O O Hf In O O O La In In O In O In O O La In O O O O O", "tags": "11111001000011011001110101010110000100111000010100101100000111001011101122211121121121111122211112121112121211111212221211212212111211111211122111111111111111111111", "positions_angstrom": [[5.144, 7.423, 10.885], [10.366, 8.014, 10.746], [1.821, 4.321, 10.49], [4.36, 2.47, 12.458], [7.145, 0.412, 9.66], [4.228, 0.771, 5.988], [3.615, 0.023, 8.343], [10.262, 6.539, 10.126], [8.544, 1.323, 6.104], [1.654, 8.799, 6.609], [7.317, 7.693, 6.086], [6.32, 3.353, 6.141], [7.399, 5.673, 9.779], [7.482, 4.047, 9.596], [10.498, 6.438, 8.53], [6.296, 6.276, 10.81], [8.795, 6.028, 10.46], [3.289, 8.769, 6.44], [4.272, 9.977, 6.958], [4.536, 7.459, 12.373], [2.117, 0.639, 12.654], [2.219, 8.022, 13.591], [1.027, 1.058, 5.82], [6.111, 3.352, 9.077], [3.034, 5.487, 8.006], [5.51, 2.413, 10.207], [7.544, 6.204, 6.728], [5.576, 8.856, 10.335], [8.376, 9.32, 7.969], [5.755, 1.998, 11.758], [7.339, 5.256, 14.378], [3.107, 3.1, 7.115], [0.102, 6.146, 6.95], [7.594, 2.522, 5.556], [7.888, 10.376, 5.689], [5.779, 0.346, 11.896], [9.104, 5.886, 6.421], [1.35, 9.315, 8.15], [1.435, 1.53, 11.467], [9.647, 10.394, 10.032], [0.762, 5.485, 10.934], [2.081, 4.222, 7.65], [1.308, 1.248, 7.425], [0.946, 4.78, 6.642], [2.177, 1.953, 5.042], [1.852, 3.132, 11.554], [8.712, 1.345, 7.749], [6.616, 9.937, 10.844], [7.343, 9.203, 6.689], [6.665, 4.953, 6.148], [7.11, 2.431, 12.478], [1.139, 9.95, 5.562], [7.115, 9.851, 14.756], [3.987, 5.557, 9.259], [8.544, 0.18, 8.873], [5.803, 9.532, 7.08], [6.145, 2.661, 7.619], [0.892, 7.412, 6.3], [7.179, 6.339, 8.307], [10.428, 1.782, 12.019], [1.397, 3.748, 9.042], [9.487, 9.289, 11.273], [2.012, 0.276, 8.537], [4.918, 3.121, 5.304], [3.329, 4.835, 10.539], [10.025, 1.533, 5.46], [1.764, 0.894, 10.011], [3.462, 7.018, 13.533], [5.234, 4.682, 8.837], [3.613, 2.255, 5.815], [4.116, 7.078, 9.681], [7.869, 9.05, 11.359], [2.167, 9.916, 21.598], [9.173, 8.245, 22.729], [0.434, 5.808, 21.12], [9.014, 7.318, 17.276], [9.165, 2.917, 20.516], [9.236, 2.925, 16.576], [9.182, 4.818, 21.626], [3.992, 5.984, 17.139], [5.668, 8.233, 19.08], [7.424, 7.0, 22.857], [1.985, 2.234, 18.531], [7.472, 1.388, 20.336], [5.671, 1.852, 22.303], [2.097, 10.053, 17.74], [9.217, 10.025, 17.652], [7.405, 9.204, 19.406], [9.246, 2.149, 18.47], [4.077, 4.327, 15.842], [3.914, 0.517, 22.136], [7.415, 0.516, 22.147], [5.67, 8.253, 22.722], [3.936, 9.19, 19.464], [3.927, 3.92, 20.084], [0.535, 7.152, 15.628], [3.816, 1.924, 16.721], [3.925, 9.439, 23.439], [3.732, 9.862, 15.13], [9.174, 1.848, 22.319], [2.085, 8.602, 15.508], [4.218, 4.004, 13.853], [2.113, 3.058, 16.594], [3.934, 5.811, 21.119], [3.981, 6.55, 19.129], [2.172, 1.852, 22.301], [7.375, 6.597, 19.171], [2.162, 7.346, 20.922], [7.412, 5.881, 17.257], [3.888, 1.394, 20.32], [0.305, 4.221, 15.769], [0.471, 1.79, 16.551], [2.181, 2.933, 20.504], [5.684, 4.825, 21.616], [5.701, 7.374, 17.19], [0.412, 0.514, 22.146], [5.664, 7.345, 20.916], [3.923, 6.998, 22.86], [2.98, 5.475, 13.311], [0.419, 9.434, 23.447], [0.407, 9.257, 19.418], [0.423, 0.65, 18.346], [7.413, 9.438, 23.447], [2.577, 7.543, 17.209], [2.183, 4.822, 21.617], [0.424, 6.994, 22.866], [7.437, 3.926, 20.085], [7.438, 5.809, 21.118], [0.415, 3.935, 20.099], [2.385, 2.782, 14.482], [5.64, 9.984, 17.61], [5.672, 9.918, 21.587], [5.612, 2.977, 16.717], [0.476, 6.65, 19.057], [0.322, 5.88, 17.144], [9.163, 8.29, 19.055], [5.682, 2.927, 20.519], [2.169, 8.248, 22.727], [7.396, 4.201, 15.684], [9.299, 2.144, 14.524], [0.381, 1.334, 20.309], [9.176, 7.342, 20.921], [9.167, 9.912, 21.601], [2.181, 8.292, 19.07], [3.902, 0.606, 18.352], [5.911, 5.007, 13.658], [7.385, 6.669, 15.242], [8.673, 5.146, 13.5], [0.084, 4.04, 13.412], [7.291, 1.418, 14.304], [0.207, 0.701, 13.815], [9.85, 9.584, 12.802], [5.513, 8.94, 15.727], [5.371, 2.244, 14.743], [3.628, 1.094, 14.095], [5.709, 4.813, 17.653], [0.592, 9.857, 15.275], [9.083, 8.577, 15.27], [7.417, 0.618, 18.324], [2.167, 4.937, 17.434], [7.418, 1.824, 16.495], [4.104, 7.149, 15.079], [5.728, 2.14, 18.547], [9.11, 4.757, 17.57]]}, "run_times": ["melt and quench of 2 cells with the learned potential PET-MAD, 64 runs (164 atoms): 2,007 to 5,425 s each on 4 vCPUs (AMD EPYC, Intel Xeon).", "r²SCAN relaxation, 127 runs (164 atoms): 134 to 1,088 s each on 16 vCPUs (AMD EPYC, Intel Xeon).", "HSE06 single point, 4 runs (164 atoms): 428 to 749 s each on 16 vCPUs (AMD EPYC)."]}